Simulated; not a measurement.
{"material": "Re(0001) on Zr-ended CaZrO₃(010) (orthorhombic perovskite structure)", "family": "metal films on oxides and halides", "design": {"metal": "Re(0001)", "substrate": "CaZrO3(010):Zr"}, "interface": "Re(0001) on Zr-ended CaZrO₃(010) (orthorhombic perovskite structure)", "metal_structure": "hcp", "model": "A clean film on a clean face, at 0 K. It is strained to a common cell with at least six of its atoms to a layer, and never to a smaller one or a multiple of that, even where the two lattices match, so it usually meets the face at many different sites. The work of adhesion is the work to part them, or twice the metal's surface energy if that is less. The contact angle follows from it by the Young–Dupré equation.", "method": "r²SCAN+rVV10 with PAW at 450 eV, in the DFT code. The learned potential PET-MAD searched for the face's reconstruction and the film's placing, and DFT relaxed the lowest that it found, with the ceramic's lower half held and the film's outer layers rigid. There is no dipole correction. Each material's crystal and surface energy, and an insulator's band edges, were calculated once beforehand, and aren't among this design's timed runs.", "check_against_measurements": {"summary": "The work of adhesion was compared with published wetting, mostly read at second hand (Harding 1970, Ogino 1973, Li 1992, Gladkikh 2015, and others). Nearly all is of liquid drops, whose works were divided by 0.78, the median ratio of the liquids' measured tensions to the calculated surface energies. On 46 pairs, changes were 0.73 J/m² off, against 0.84 for predicting none, but changes of substrate alone were no better than predicting none, and Fe, Co and Ni on silica came out about 1 J/m² too low. So the least change is supported only for a change of metal. A single contact angle, fitted to all pairs, does better, at 0.60. Pairs that reacted in the laboratory were left out, though some are allowed here, such as Ti on MgO. The angle was not scored, and the height and the barrier are unchecked. Three pairs that were found later, on Y₂O₃ and BaTiO₃, were missed by 0.4 to 0.6 J/m², and leave those figures nearly as they are. Only 16 of the listed crystals were compared, so the rest are unchecked, as are films of Sb, Bi and compounds.", "properties": {"work of adhesion": {"bar": "missed, with an error in a change of 0.73 J/m² where at most 0.45 was allowed, and 73% of signs right where 80% were needed", "least_change_taken_as_resolved": "0.8 J/m²"}}, "failed": {"a work of adhesion's change between two substrates": "an error in a change of 0.68 J/m², against a bar of 0.45 and 0.60 for predicting no change"}}, "warnings": ["This face's ending names its highest atoms, or an ionic crystal's highest cation, which needn't make up its whole outer plane."], "work_of_adhesion_J_per_m2": 1.83, "work_to_part_J_per_m2": 1.83, "work_to_part_before_sides_relax_J_per_m2": 2.85, "work_to_part_by_PET_MAD_J_per_m2": 1.64, "given_back_as_sides_relax_J_per_m2": {"film": 0.4, "ceramic": 0.62}, "contact_angle_degrees": 115, "metal_surface_energy_J_per_m2": 3.21, "ceramic_surface_energy_mean_of_both_faces_J_per_m2": 1.48, "first_layer_above_highest_ceramic_atom_angstrom": 1.82, "first_layer_to_nearest_ceramic_atom": {"Re–Ca": {"least_angstrom": 4.39, "mean_angstrom": 4.75, "film_atoms": 14, "film_atoms_near_the_least": 8, "near_means_within_angstrom": 0.35}, "Re–O": {"least_angstrom": 2.1, "mean_angstrom": 2.65, "film_atoms": 14, "film_atoms_near_the_least": 7, "near_means_within_angstrom": 0.35}, "Re–Zr": {"least_angstrom": 2.77, "mean_angstrom": 3.05, "film_atoms": 14, "film_atoms_near_the_least": 10, "near_means_within_angstrom": 0.35}}, "in_the_top_angstrom_of_a_cell_of_the_bare_face": "4 O and 2 Zr", "area_angstrom2": 96.1, "film_principal_strains": [0.067, -0.0197], "angle_as_laid_between_film_shortest_in_plane_bond_and_face_shortest_repeat_degrees": 0.0, "k_mesh": [5, 2, 1], "electron_barrier_with_HSE06_edges_eV": 2.14, "ceramic_HSE06_gap_on_its_mesh_eV": 5.66, "barrier_range_over_the_middle_atoms_eV": 0.29, "barrier_definition": "The bulk's HSE06 conduction edge, lined up on the electrostatic potential at the slab's middle atoms, less the slab's r²SCAN+rVV10 Fermi level. The range is the span of those atoms' line-ups. That span is between single sites of a thin, relaxed slab, and isn't the mean's error. In 173 test designs the innermost atoms alone moved the mean by at most about 0.25 eV.", "bulk_HSE06_and_r2SCAN_edges_seconds_on_16_CPUs": 69, "crystals": ["CaZrO₃ is indexed in Pnma, with a = 5.755 Å, b = 7.991 Å, c = 5.565 Å, as DFT relaxed it. It started from the Crystallography Open Database's entry 1532747, which PET-MAD relaxed first."], "structure_relaxed_by_PET_MAD": {"cell_angstrom": [[5.565, 0.0, 0.0], [0.0, 17.266, 0.0], [0.0, 0.0, 34.057]], "elements": ["Ca", "Ca", "Ca", "Ca", "Ca", "Ca", "O", "O", "O", "O", "O", "O", "O", "O", "O", "O", "O", "O", "Zr", "Zr", "Zr", "Zr", "Zr", "Zr", "O", "O", "O", "O", "O", "O", "Ca", "Ca", "Ca", "Ca", "Ca", "Ca", "O", "O", "O", "O", "O", "O", "O", "O", "O", "O", "O", "O", "Zr", "Zr", "Zr", "Zr", "Zr", "Zr", "O", "O", "O", "O", "O", "O", "Ca", "Ca", "Ca", "Ca", "Ca", "Ca", "O", "O", "O", "O", "O", "O", "O", "O", "O", "O", "O", "O", "Zr", "Zr", "Zr", "Zr", "Zr", "Zr", "O", "O", "O", "O", "O", "O", "Ca", "Ca", "Ca", "Ca", "Ca", "Ca", "O", "O", "O", "O", "O", "O", "O", "O", "O", "O", "O", "O", "Zr", "Zr", "Zr", "Zr", "Zr", "Zr", "O", "O", "O", "O", "O", "O", "Re", "Re", "Re", "Re", "Re", "Re", "Re", "Re", "Re", "Re", "Re", "Re", "Re", "Re", "Re", "Re", "Re", "Re", "Re", "Re", "Re", "Re", "Re", "Re", "Re", "Re", "Re", "Re", "Re", "Re", "Re", "Re", "Re", "Re", "Re", "Re", "Re", "Re", "Re", "Re", "Re", "Re", "Re", "Re", "Re", "Re", "Re", "Re", "Re", "Re", "Re", "Re", "Re", "Re", "Re", "Re"], "positions_angstrom": [[2.917, 0.357, 5.663], [2.917, 6.112, 5.663], [2.917, 11.867, 5.663], [5.43, 3.235, 5.663], [5.43, 8.99, 5.663], [5.43, 14.745, 5.663], [3.323, 2.582, 5.5], [3.323, 8.337, 5.5], [3.323, 14.093, 5.5], [5.023, 5.46, 5.5], [5.023, 11.215, 5.5], [5.023, 16.97, 5.5], [1.742, 4.65, 7.01], [1.742, 10.406, 7.01], [1.742, 16.161, 7.01], [1.04, 1.773, 7.01], [1.04, 7.528, 7.01], [1.04, 13.284, 7.01], [2.763, 2.894, 7.43], [2.763, 8.65, 7.43], [2.763, 14.405, 7.43], [0.019, 0.017, 7.43], [0.019, 5.772, 7.43], [0.019, 11.528, 7.43], [3.821, 1.076, 7.862], [3.821, 6.832, 7.862], [3.821, 12.587, 7.862], [4.525, 3.954, 7.862], [4.525, 9.709, 7.862], [4.525, 15.465, 7.862], [2.85, 5.451, 9.476], [2.85, 11.206, 9.476], [2.85, 16.962, 9.476], [5.496, 2.574, 9.476], [5.496, 8.329, 9.476], [5.496, 14.084, 9.476], [2.183, 3.121, 9.471], [2.183, 8.876, 9.471], [2.183, 14.632, 9.471], [0.599, 0.243, 9.471], [0.599, 5.999, 9.471], [0.599, 11.754, 9.471], [4.468, 4.028, 11.0], [4.468, 9.783, 11.0], [4.468, 15.539, 11.0], [3.879, 1.15, 11.0], [3.879, 6.906, 11.0], [3.879, 12.661, 11.0], [0.003, 17.264, 11.458], [0.003, 5.753, 11.458], [0.003, 11.509, 11.458], [2.779, 2.876, 11.458], [2.779, 8.631, 11.458], [2.779, 14.386, 11.458], [1.096, 1.729, 11.929], [1.096, 7.484, 11.929], [1.096, 13.24, 11.929], [1.687, 4.607, 11.929], [1.687, 10.362, 11.929], [1.687, 16.117, 11.929], [2.724, 0.288, 13.468], [2.717, 6.063, 13.467], [2.7, 11.793, 13.449], [0.067, 3.18, 13.469], [0.066, 8.942, 13.459], [0.073, 14.655, 13.476], [3.376, 2.609, 13.479], [3.385, 8.414, 13.459], [3.375, 14.13, 13.51], [4.96, 5.497, 13.457], [4.962, 11.317, 13.491], [4.987, 16.994, 13.494], [1.684, 4.593, 15.015], [1.674, 10.378, 15.004], [1.738, 16.137, 15.088], [1.088, 1.726, 15.052], [1.09, 7.495, 14.987], [1.094, 13.259, 15.078], [2.784, 2.884, 15.462], [2.78, 8.647, 15.455], [2.804, 14.368, 15.51], [5.575, -0.018, 15.472], [5.558, 5.777, 15.446], [5.563, 11.502, 15.5], [3.905, 1.151, 15.916], [3.852, 6.894, 15.842], [3.899, 12.687, 16.092], [4.462, 4.026, 15.882], [4.475, 9.785, 15.898], [4.492, 15.533, 15.967], [2.844, 5.467, 17.424], [2.874, 11.188, 17.612], [2.87, 16.982, 17.409], [5.494, 2.596, 17.388], [5.501, 8.346, 17.459], [5.526, 14.047, 17.53], [2.162, 3.106, 17.52], [2.186, 8.887, 17.448], [2.175, 14.659, 17.552], [0.642, 0.258, 17.542], [0.611, 6.013, 17.428], [0.581, 11.72, 17.524], [4.45, 4.127, 18.812], [4.426, 9.853, 18.89], [4.41, 15.611, 18.908], [3.957, 1.28, 18.851], [3.952, 6.995, 18.753], [3.952, 12.716, 19.488], [-0.11, 17.243, 19.436], [-0.011, 5.794, 19.43], [0.087, 11.348, 19.538], [2.902, 2.971, 19.474], [2.807, 8.531, 19.429], [2.773, 14.359, 19.543], [1.047, 1.814, 20.11], [0.903, 7.702, 19.732], [1.068, 13.228, 19.791], [1.866, 4.899, 19.734], [1.924, 10.43, 19.779], [1.733, 16.249, 20.202], [5.788, 2.798, 21.931], [8.727, 2.891, 22.227], [7.566, 5.191, 21.806], [6.314, 7.74, 21.846], [10.244, 5.297, 22.099], [9.135, 7.733, 22.089], [7.726, 10.285, 21.861], [6.666, 12.869, 21.901], [10.449, 10.153, 22.086], [9.459, 12.732, 21.856], [8.001, 15.391, 22.119], [7.276, 17.878, 21.73], [10.773, 15.158, 22.056], [9.831, 17.695, 22.101], [7.258, 1.938, 24.146], [10.136, 1.997, 24.191], [8.908, 4.498, 24.227], [7.636, 6.886, 24.036], [6.161, 4.452, 24.054], [10.51, 6.945, 24.136], [9.2, 9.379, 24.149], [8.053, 11.864, 23.971], [6.464, 9.372, 24.039], [10.847, 11.899, 24.046], [9.56, 14.276, 24.084], [8.523, 16.833, 24.208], [6.787, 14.254, 24.117], [11.357, 16.799, 24.046], [5.928, 2.827, 26.332], [8.71, 2.827, 26.332], [7.518, 5.294, 26.332], [6.325, 7.76, 26.332], [10.3, 5.294, 26.332], [9.108, 7.76, 26.332], [7.915, 10.227, 26.332], [6.723, 12.694, 26.332], [10.698, 10.227, 26.332], [9.505, 12.694, 26.332], [8.313, 15.16, 26.332], [7.12, 17.627, 26.332], [11.095, 15.16, 26.332], [9.902, 17.627, 26.332], [7.253, 2.005, 28.557], [10.035, 2.005, 28.557], [8.843, 4.472, 28.557], [7.65, 6.938, 28.557], [6.06, 4.472, 28.557], [10.432, 6.938, 28.557], [9.24, 9.405, 28.557], [8.048, 11.872, 28.557], [6.458, 9.405, 28.557], [10.83, 11.872, 28.557], [9.638, 14.338, 28.557], [8.445, 16.805, 28.557], [6.855, 14.338, 28.557], [11.228, 16.805, 28.557]]}, "structure_relaxed_by_DFT": {"cell_angstrom": [[5.565, 0.0, 0.0], [0.0, 17.266, 0.0], [0.0, 0.0, 34.057]], "elements": ["Ca", "Ca", "Ca", "Ca", "Ca", "Ca", "O", "O", "O", "O", "O", "O", "O", "O", "O", "O", "O", "O", "Zr", "Zr", "Zr", "Zr", "Zr", "Zr", "O", "O", "O", "O", "O", "O", "Ca", "Ca", "Ca", "Ca", "Ca", "Ca", "O", "O", "O", "O", "O", "O", "O", "O", "O", "O", "O", "O", "Zr", "Zr", "Zr", "Zr", "Zr", "Zr", "O", "O", "O", "O", "O", "O", "Ca", "Ca", "Ca", "Ca", "Ca", "Ca", "O", "O", "O", "O", "O", "O", "O", "O", "O", "O", "O", "O", "Zr", "Zr", "Zr", "Zr", "Zr", "Zr", "O", "O", "O", "O", "O", "O", "Ca", "Ca", "Ca", "Ca", "Ca", "Ca", "O", "O", "O", "O", "O", "O", "O", "O", "O", "O", "O", "O", "Zr", "Zr", "Zr", "Zr", "Zr", "Zr", "O", "O", "O", "O", "O", "O", "Re", "Re", "Re", "Re", "Re", "Re", "Re", "Re", "Re", "Re", "Re", "Re", "Re", "Re", "Re", "Re", "Re", "Re", "Re", "Re", "Re", "Re", "Re", "Re", "Re", "Re", "Re", "Re", "Re", "Re", "Re", "Re", "Re", "Re", "Re", "Re", "Re", "Re", "Re", "Re", "Re", "Re", "Re", "Re", "Re", "Re", "Re", "Re", "Re", "Re", "Re", "Re", "Re", "Re", "Re", "Re"], "positions_angstrom": [[2.917, 0.357, 5.663], [2.917, 6.112, 5.663], [2.917, 11.867, 5.663], [5.43, 3.235, 5.663], [5.43, 8.99, 5.663], [5.43, 14.745, 5.663], [3.323, 2.582, 5.5], [3.323, 8.337, 5.5], [3.323, 14.093, 5.5], [5.023, 5.46, 5.5], [5.023, 11.215, 5.5], [5.023, 16.97, 5.5], [1.742, 4.65, 7.01], [1.742, 10.406, 7.01], [1.742, 16.161, 7.01], [1.04, 1.773, 7.01], [1.04, 7.528, 7.01], [1.04, 13.284, 7.01], [2.763, 2.894, 7.43], [2.763, 8.65, 7.43], [2.763, 14.405, 7.43], [0.019, 0.017, 7.43], [0.019, 5.772, 7.43], [0.019, 11.528, 7.43], [3.821, 1.076, 7.862], [3.821, 6.832, 7.862], [3.821, 12.587, 7.862], [4.525, 3.954, 7.862], [4.525, 9.709, 7.862], [4.525, 15.465, 7.862], [2.85, 5.451, 9.476], [2.85, 11.206, 9.476], [2.85, 16.962, 9.476], [5.496, 2.574, 9.476], [5.496, 8.329, 9.476], [5.496, 14.084, 9.476], [2.183, 3.121, 9.471], [2.183, 8.876, 9.471], [2.183, 14.632, 9.471], [0.599, 0.243, 9.471], [0.599, 5.999, 9.471], [0.599, 11.754, 9.471], [4.468, 4.028, 11.0], [4.468, 9.783, 11.0], [4.468, 15.539, 11.0], [3.879, 1.15, 11.0], [3.879, 6.906, 11.0], [3.879, 12.661, 11.0], [0.003, 17.264, 11.458], [0.003, 5.753, 11.458], [0.003, 11.509, 11.458], [2.779, 2.876, 11.458], [2.779, 8.631, 11.458], [2.779, 14.386, 11.458], [1.096, 1.729, 11.929], [1.096, 7.484, 11.929], [1.096, 13.24, 11.929], [1.687, 4.607, 11.929], [1.687, 10.362, 11.929], [1.687, 16.117, 11.929], [2.717, 0.296, 13.459], [2.712, 6.068, 13.467], [2.698, 11.798, 13.442], [0.074, 3.188, 13.468], [0.076, 8.945, 13.456], [0.082, 14.66, 13.472], [3.385, 2.614, 13.469], [3.393, 8.414, 13.453], [3.385, 14.134, 13.494], [4.958, 5.507, 13.451], [4.96, 11.313, 13.48], [4.978, 17.001, 13.48], [1.684, 4.592, 15.0], [1.674, 10.369, 14.975], [1.735, 16.13, 15.054], [1.102, 1.72, 15.016], [1.1, 7.491, 14.973], [1.106, 13.25, 15.048], [2.789, 2.886, 15.446], [2.786, 8.651, 15.444], [2.809, 14.367, 15.485], [5.582, -0.016, 15.443], [5.56, 5.78, 15.436], [5.572, 11.5, 15.48], [3.919, 1.155, 15.916], [3.858, 6.896, 15.846], [3.909, 12.686, 16.059], [4.468, 4.022, 15.864], [4.478, 9.784, 15.893], [4.496, 15.534, 15.945], [2.853, 5.47, 17.431], [2.906, 11.198, 17.607], [2.896, 16.966, 17.398], [5.486, 2.598, 17.381], [5.5, 8.342, 17.461], [5.519, 14.031, 17.51], [2.158, 3.093, 17.491], [2.185, 8.894, 17.432], [2.173, 14.647, 17.521], [0.68, 0.259, 17.498], [0.618, 6.015, 17.415], [0.604, 11.719, 17.493], [4.435, 4.124, 18.788], [4.454, 9.844, 18.897], [4.42, 15.609, 18.864], [3.97, 1.251, 18.867], [3.953, 6.995, 18.789], [3.961, 12.714, 19.377], [-0.071, 17.225, 19.355], [-0.003, 5.774, 19.401], [0.116, 11.356, 19.495], [2.879, 2.952, 19.43], [2.797, 8.548, 19.394], [2.78, 14.34, 19.483], [1.034, 1.805, 20.053], [0.922, 7.676, 19.703], [1.081, 13.216, 19.766], [1.869, 4.878, 19.688], [1.946, 10.442, 19.735], [1.753, 16.239, 20.126], [5.826, 2.766, 21.899], [8.741, 2.879, 22.182], [7.565, 5.173, 21.768], [6.323, 7.743, 21.813], [10.266, 5.223, 22.064], [9.138, 7.663, 22.04], [7.777, 10.276, 21.843], [6.69, 12.844, 21.899], [10.52, 10.127, 22.025], [9.471, 12.696, 21.861], [8.096, 15.373, 22.074], [7.261, 17.818, 21.711], [10.885, 15.172, 22.023], [9.862, 17.686, 22.067], [7.291, 1.962, 24.101], [10.162, 1.997, 24.136], [8.882, 4.515, 24.151], [7.649, 6.919, 23.989], [6.172, 4.459, 24.011], [10.529, 6.934, 24.078], [9.208, 9.366, 24.041], [8.054, 11.852, 23.982], [6.494, 9.399, 24.013], [10.833, 11.864, 23.996], [9.627, 14.305, 24.025], [8.492, 16.84, 24.118], [6.866, 14.269, 24.065], [11.293, 16.764, 24.024], [5.865, 2.848, 26.276], [8.647, 2.848, 26.276], [7.455, 5.315, 26.276], [6.262, 7.781, 26.276], [10.237, 5.315, 26.276], [9.044, 7.781, 26.276], [7.852, 10.248, 26.276], [6.66, 12.714, 26.276], [10.634, 10.248, 26.276], [9.442, 12.714, 26.276], [8.25, 15.181, 26.276], [7.057, 17.647, 26.276], [11.032, 15.181, 26.276], [9.839, 17.647, 26.276], [7.19, 2.026, 28.501], [9.972, 2.026, 28.501], [8.78, 4.492, 28.501], [7.587, 6.959, 28.501], [5.997, 4.492, 28.501], [10.369, 6.959, 28.501], [9.177, 9.426, 28.501], [7.984, 11.892, 28.501], [6.395, 9.426, 28.501], [10.767, 11.892, 28.501], [9.574, 14.359, 28.501], [8.382, 16.825, 28.501], [6.792, 14.359, 28.501], [11.164, 16.825, 28.501]]}, "notes_on_the_results": {"warnings": ["The ceramic's top, from which the height is taken, is at its highest O, and 0.30 Å above the bare face's. Of the atoms in its outer 1 Å, 3 of 12 O have risen by 0.23 to 0.36 Å, 2 of 6 Zr have risen by 0.11 to 0.12 Å and 7 of 12 O have sunk by 0.12 to 0.23 Å. The rest have kept their heights within 0.1 Å."]}, "run_times": ["search of a film's placings with PET-MAD (176 atoms): 228 s on 16 vCPUs (AMD EPYC).", "r²SCAN+rVV10 relaxation of a slab, 5 runs (56 to 176 atoms): 112 to 1,423 s each on 16 vCPUs (AMD EPYC, Intel Xeon).", "r²SCAN+rVV10 levels of a slab (176 atoms): 204 s on 16 vCPUs (AMD EPYC)."]}